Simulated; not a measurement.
{"formula": "Ge2OF2", "space_group": "C2/m", "property": "infrared spectrum", "method": {"name": "r²SCAN+rVV10, from the harmonic vibrations at Γ and the Born charges, with the response to a field in r²SCAN", "program": "dft", "known_error": "In our tests of r²SCAN on 200 measured infrared and Raman lines of 41 crystals, half of the frequencies were within 1.6% and nine in ten within 7%, soft ones worst, but no intensity was compared with a measurement."}, "notes": ["By symmetry, the optical modes are 8Ag + 7Bg, seen in Raman spectra alone; and 5Au + 7Bu, seen in infrared spectra alone.", "Only a few kinds of bond are examined in naming a mode's motion, so it may also stretch others.", "The lines are at their harmonic, transverse frequencies, and a negative one is imaginary. Stability away from Γ wasn't calculated. Intensities are areas, averaged over directions and for a mole of the formula as it's written. A relative one has the largest as 100, and is null where symmetry forbids the line. Brackets give the direction of the field that is absorbed. Only the main shares of the kinetic energy are given.", "The remaining notes are on the crystal's structure and ground state.", "The gap in r²SCAN+rVV10 is typically 20 to 30% too narrow, by our tests."], "caution": "Some of these results are doubtful; see the notes after them.", "values": {"infrared_active_lines": 12, "strongest_line_cm-1": null, "as_calculated_for_the_unstable_structure": {"strongest_line_cm-1": 552, "its_intensity_km_per_mol": 849, "total_intensity_km_per_mol": 2700, "highest_polar_longitudinal_frequency_cm-1": 678, "lines": [{"frequency_cm-1": -20, "symmetry": "Bg", "relative_intensity": null, "raman_active": true, "kinetic_energy": "Ge 89%", "motion": "stretches Ge–F"}, {"frequency_cm-1": 59, "symmetry": "Bu (⊥ b)", "relative_intensity": 42, "raman_active": false, "kinetic_energy": "Ge 62%, F 37%", "motion": "stretches Ge–F"}, {"frequency_cm-1": 85, "symmetry": "Ag", "relative_intensity": null, "raman_active": true, "kinetic_energy": "F 73%, O 20%"}, {"frequency_cm-1": 96, "symmetry": "Bg", "relative_intensity": null, "raman_active": true, "kinetic_energy": "Ge 87%"}, {"frequency_cm-1": 115, "symmetry": "Au (∥ b)", "relative_intensity": 0, "raman_active": false, "kinetic_energy": "F 48%, Ge 46%"}, {"frequency_cm-1": 131, "symmetry": "Ag", "relative_intensity": null, "raman_active": true, "kinetic_energy": "Ge 74%, F 18%"}, {"frequency_cm-1": 136, "symmetry": "Bu (⊥ b)", "relative_intensity": 14, "raman_active": false, "kinetic_energy": "F 65%, Ge 19%, O 16%"}, {"frequency_cm-1": 144, "symmetry": "Bg", "relative_intensity": null, "raman_active": true, "kinetic_energy": "F 82%, Ge 17%"}, {"frequency_cm-1": 155, "symmetry": "Au (∥ b)", "relative_intensity": 9, "raman_active": false, "kinetic_energy": "F 89%"}, {"frequency_cm-1": 160, "symmetry": "Bg", "relative_intensity": null, "raman_active": true, "kinetic_energy": "F 60%, Ge 40%"}, {"frequency_cm-1": 167, "symmetry": "Ag", "relative_intensity": null, "raman_active": true, "kinetic_energy": "Ge 89%"}, {"frequency_cm-1": 184, "symmetry": "Bg", "relative_intensity": null, "raman_active": true, "kinetic_energy": "F 72%, Ge 27%"}, {"frequency_cm-1": 185, "symmetry": "Au (∥ b)", "relative_intensity": 0, "raman_active": false, "kinetic_energy": "F 55%, Ge 44%"}, {"frequency_cm-1": 225, "symmetry": "Bu (⊥ b)", "relative_intensity": 7, "raman_active": false, "kinetic_energy": "Ge 49%, F 44%"}, {"frequency_cm-1": 261, "symmetry": "Bu (⊥ b)", "relative_intensity": 5, "raman_active": false, "kinetic_energy": "Ge 77%, F 22%"}, {"frequency_cm-1": 265, "symmetry": "Ag", "relative_intensity": null, "raman_active": true, "kinetic_energy": "F 87%"}, {"frequency_cm-1": 291, "symmetry": "Ag", "relative_intensity": null, "raman_active": true, "kinetic_energy": "Ge 42%, O 39%, F 19%"}, {"frequency_cm-1": 311, "symmetry": "Bu (⊥ b)", "relative_intensity": 5, "raman_active": false, "kinetic_energy": "O 67%, F 19%"}, {"frequency_cm-1": 342, "symmetry": "Ag", "relative_intensity": null, "raman_active": true, "kinetic_energy": "Ge 53%, O 26%, F 21%"}, {"frequency_cm-1": 352, "symmetry": "Au (∥ b)", "relative_intensity": 23, "raman_active": false, "kinetic_energy": "F 84%", "motion": "stretches Ge–F"}, {"frequency_cm-1": 359, "symmetry": "Bg", "relative_intensity": null, "raman_active": true, "kinetic_energy": "F 66%, Ge 34%", "motion": "stretches Ge–F"}, {"frequency_cm-1": 386, "symmetry": "Bu (⊥ b)", "relative_intensity": 57, "raman_active": false, "kinetic_energy": "F 63%, Ge 24%", "motion": "stretches Ge–F"}, {"frequency_cm-1": 409, "symmetry": "Ag", "relative_intensity": null, "raman_active": true, "kinetic_energy": "F 78%, Ge 18%", "motion": "stretches Ge–F"}, {"frequency_cm-1": 445, "symmetry": "Bg", "relative_intensity": null, "raman_active": true, "kinetic_energy": "O 94%", "motion": "stretches Ge–O"}, {"frequency_cm-1": 552, "symmetry": "Bu (⊥ b)", "relative_intensity": 100, "raman_active": false, "kinetic_energy": "O 80%", "motion": "stretches Ge–O"}, {"frequency_cm-1": 555, "symmetry": "Au (∥ b)", "relative_intensity": 56, "raman_active": false, "kinetic_energy": "O 81%", "motion": "stretches Ge–O"}, {"frequency_cm-1": 691, "symmetry": "Ag", "relative_intensity": null, "raman_active": true, "kinetic_energy": "O 94%", "motion": "stretches Ge–O"}]}}, "structure": {"cell": {"a": 8.697, "b": 7.783, "c": 4.743, "beta": 100.43}, "sites": [["Ge", "4g", 0, 0.1899, 0], ["Ge", "4i", 0.2772, 0, 0.5178], ["O", "4i", 0.1092, 0, 0.2015], ["F", "8j", 0.1729, 0.1713, 0.7011]], "relaxed_in": "r²SCAN+rVV10", "starting_structure": "a calculated one from the Alexandria database"}, "ground_state": {"method": "r²SCAN+rVV10", "program": "dft", "energy_above_hull_meV_per_atom": 71, "magnetic_order": "none"}, "notes_on_the_results": {"notes": ["No line or strength counts as a value, since the structure is unstable.", "The Born charges, as means over directions and each element's atoms, are 2.61 for Ge, −2.16 for O and −1.53 for F. A line's dipole needn't follow from the mean Born charges, since their principal values run from 1.99 to 3.14 for Ge, from −3.69 to −0.60 for O and from −2.80 to −0.67 for F.", "An imaginary frequency means that in r²SCAN+rVV10 the crystal would distort along that vibration. Moving the atoms along the vibration at 20i cm⁻¹ would lower the space group to P-1."]}, "run_times": {"this_property": ["r²SCAN+rVV10 finite-difference Γ-point phonons with their ground state (10 atoms, 60 k-points): 33 s on 16 vCPUs (AMD EPYC).", "r²SCAN DFPT permittivity and Born charges with their ground state (10 atoms, 60 k-points, further k-points of its own for the field's response): 10 s on 16 vCPUs (AMD EPYC).", "Together these used 11 vCPU-minutes."]}}